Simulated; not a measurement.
{"formula": "CuCoF6", "space_group": "P-1", "property": "magnetic ground state among collinear orders", "method": {"name": "r²SCAN+U (U = 2.3 eV on Co)", "program": "dft", "known_error": "On oxides and halides with a U in our tests, it told rightly whether a magnet has a net moment or is an antiferromagnet in 158 of 184, missed measured ordered moments by 0.3 μB on average, and gave an order to 10 of 11 that really have none. Its competing phases and elements may have used one too. Put on one zero, their energies agreed within 0.13 meV per atom in nine of ten, but about one magnetic run in fifty ended in another state."}, "notes": ["The moments are spins alone, and a site's is that within a sphere whose radius is about 0.4 of its atom's shortest bond.", "A label such as F1 counts that element's sites, in the structure's order.", "With a U, an order of the d orbitals can distort a crystal far more than it really does."], "caution": "Some of these results are doubtful; see the notes after them.", "structure": {"cell": {"a": 4.876, "b": 4.908, "c": 5.215, "alpha": 62.58, "beta": 62.31, "gamma": 60.71}, "sites": [["Cu", "1a", 0, 0, 0], ["Co", "1h", 0.5, 0.5, 0.5], ["F", "2i", 0.121, 0.7517, 0.7532], ["F", "2i", 0.2527, 0.6331, 0.2448], ["F", "2i", 0.3725, 0.1286, 0.7477]], "relaxed_in": "r²SCAN+U (U = 2.3 eV on Co)", "starting_structure": "a calculated one from the Alexandria database"}, "values": {"magnetic_order": "ferrimagnetic", "kind_of_order_is_decided_in_this_method": true, "net_moment_μB_per_formula_unit": 2.0, "magnetisation_T": 0.25, "site_moments_μB": {"Cu": -1.18, "Co": 3.08, "F1": -0.04}, "list_of_orders": [{"order": "the ground state's order (spins opposed in all of the Co–Cu pairs at 3.55 Å, none of the Cu–Cu pairs at 4.79 Å and none at 4.81 Å)", "energy_meV_per_magnetic_atom": -133}, {"order": "spins opposed in 5/6 of the Co–Cu pairs at 3.55 Å, none of the Cu–Cu pairs at 4.79 Å and half at 4.81 Å", "energy_meV_per_magnetic_atom": -118}, {"order": "spins opposed in 5/6 of the Co–Cu pairs at 3.55 Å, half of the Cu–Cu pairs at 4.79 Å and half at 4.81 Å", "energy_meV_per_magnetic_atom": -109}, {"order": "parallel spins", "energy_meV_per_magnetic_atom": 0}]}, "ground_state": {"method": "r²SCAN+U", "program": "dft", "energy_above_hull_meV_per_atom": 1}, "notes_on_the_results": {"notes": ["By their coarse meshes of k-points, the list's energies can be several meV off.", "The crystal's relaxation began in space group R-3 with 8 atoms in the primitive cell, and didn't keep that symmetry.", "Spins are opposed in all of the Co–Cu pairs at 3.59 Å and in none of the Co–Co pairs at 4.88 Å. The pairs that F bridges at over 140° are Co–F–Cu at 3.59 Å (142 to 144°), all opposed.", "This is the lowest state found from 15 collinear starts. The list's distances and energies, per Cu or Co atom, are from rougher runs with fewer k-points, on the structure relaxed from parallel spins. With the two compared states relaxed and with the full k-points, this state lies 154 meV per Cu or Co atom below parallel spins. The list leaves out further states, from −104 up.", "The electrons with a U may settle in several states, and this is the lowest that a search found in this cell. The orbitals with a U have less symmetry than the starting structure, and the atoms were free to follow. A run that starts from free atoms' orbitals, with high parallel spins, ends instead in a metal. Before DFT's relaxation, which may have begun from a structure that a learned potential had relaxed, that lies 52 meV per atom above the lowest state that a search of the orbitals finds.", "The crystal has moments on Cu, which has no U, and in our tests on such compounds the gap in r²SCAN+U was typically a third of HSE06's."]}}